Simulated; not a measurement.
{"formula": "YAu2Sb", "space_group": "R3m", "property": "electric field gradients and quadrupole couplings", "method": {"name": "r²SCAN", "program": "dft", "known_error": "These runs use's own PAW data, which differ from the ground state's."}, "notes": ["The gradients are for atoms at rest. Vzz is the tensor's principal value of largest size. A coupling is the size of eQVzz/h, for the isotope's tabulated quadrupole moment Q (Stone, IAEA, INDC(NDS)-0833, 2021). A site's number counts its element's sites in the structure's order.", "Spin–orbit coupling is left out, which can move the gradients at and beside Au and Sb. In our tests it moved some heavy elements' by next to nothing, and Bi's in Bi₂Se₃ by over half."], "caution": "Some of these results are doubtful; see the notes after them.", "structure": {"cell": {"a": 4.647, "c": 15.519}, "sites": [["Y", "3a", 0, 0, 0], ["Au", "3a", 0, 0, 0.2287], ["Au", "3a", 0, 0, 0.4093], ["Sb", "3a", 0, 0, 0.8023]], "relaxed_in": "r²SCAN", "starting_structure": "a calculated one from the Alexandria database"}, "values": {"sites": {"Y": {"Vzz_1e21_V_per_m2": -0.96, "asymmetry": 0.0}, "Au1": {"Vzz_1e21_V_per_m2": -10.9, "asymmetry": 0.0, "Vzz_axis": "along c (towards a neighbouring Au)", "isotope": "197Au", "quadrupole_coupling_size_MHz": 144, "highest_NQR_line_MHz": 72.2}, "Au2": {"Vzz_1e21_V_per_m2": 2.58, "asymmetry": 0.0, "Vzz_axis": "along c (towards a neighbouring Au)", "isotope": "197Au", "quadrupole_coupling_size_MHz": 34.1, "highest_NQR_line_MHz": 17.0}, "Sb": {"Vzz_1e21_V_per_m2": -22.3, "asymmetry": 0.0, "isotope": "121Sb", "quadrupole_coupling_size_MHz": 293, "highest_NQR_line_MHz": 88.0}}}, "ground_state": {"method": "r²SCAN", "program": "dft", "energy_above_hull_meV_per_atom": 98, "magnetic_order": "none"}, "notes_on_the_results": {"notes": ["By Löwdin's projections in the DFT code, Au1's d orbitals hold 9.72 electrons, and dxy + dx²−y² − (dxz + dyz)/2 − dz² is +0.03, with z along the axis of Vzz; Au2's d orbitals hold 9.64 electrons, and dxy + dx²−y² − (dxz + dyz)/2 − dz² is −0.07, with z along the axis of Vzz. These counts move charge from anions to cations, so they compare only between sites with like neighbours, and to about 0.03 electron. A positive imbalance makes Vzz more positive, but uneven p orbitals, which aren't counted, often outweigh it.", "The gradient at Au1 and Au2 is less sure than the known error says. Those of linear gold(I) were 11 to 38% too small, and those of square-planar gold(III) up to 1.9 mm/s off, most of all where the measured one is near zero.", "At Y and Sb, a coarser mesh of k-points may change the gradient by up to a quarter, or by 0.04 × 10²¹ V/m² where it is small."]}, "run_times": {"this_property": ["r²SCAN single point with electric field gradients (4 atoms, 12,096 k-points): 2.5 min on 4 vCPUs (Intel Xeon).", "r²SCAN single point with electric field gradients on a coarser k-mesh as a check (4 atoms, 5,324 k-points): 3.5 min on 4 vCPUs (Intel Xeon).", "r²SCAN single point (4 atoms, 2,560 k-points): 34 s on 4 vCPUs (Intel Xeon).", "Together these used 26 vCPU-minutes."]}}